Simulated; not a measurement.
{"material": "amorphous SiO₂/largely crystalline HfO₂ with an oxide layer of 75% Ca and 25% Sr", "family": "dipole layers between amorphous silica and largely crystalline hafnia", "design": {"dopant": "Sr", "codopant": "Ca", "share": 75}, "added_cations_1e14_per_cm2": {"Ca": 5.44, "Sr": 1.81}, "method": "Learned potentials made this structure. NEP89 quenched the two films, and PET-MAD relaxed them, and then, with every mass set to 25 u, melted the middle of the stack at 5000 K, held it at 3200 K for 4.5 ps, cooled it to 1400 K in 9 ps and then to 100 K, and relaxed it. r²SCAN at 500 eV (PAW, Γ point, dipole correction) then relaxed it for up to 12 steps, towards 0.12 eV/Å. Atoms tagged 0 stayed where the potentials put them, and those tagged 2 moved as one body. The undoped stacks' and crystalline oxides' values were calculated beforehand in the DFT code, with the same PAW files. A threshold shift is the vacuum step of a blank, which is the same stack with a layer of HfO₂, less this stack's.", "check_against_measurements": "This method missed its check: for six elements, differences between mean shifts were 0.32 V off, where 0.25 was allowed and predicting no change gives 0.44. That supports a large change's direction, and not its size. The other quantities are unchecked. No measured shift was compared for Ca. Measured with Sr alone, in other stacks: the most negative of five caps of unknown dose (Kirsch et al., Applied Physics Letters, 2008), whose shifts were 0.25 to 0.6 V in size (Sivasubramani et al., VLSI Symposium 2007).", "limits": "There is no silicon channel, gate metal or fixed charge, and the layer was put at the interface by hand. The potentials have no explicit long-range electrostatics. PET-MAD's energies favour large dipoles more than r²SCAN's do, so it probably exaggerates differences between layers. The slab's free faces can set its gap. The melt's height is fixed by an assumed volume for each oxide, which the added thickness mostly repeats.", "note": "This is one small glass. Its step scatters from glass to glass by 0.6 to 1.2 V, depending on the layer, so only the mean of many is a prediction. A state's shares are as the DFT code divides it among the atoms, and another division would give other shares.", "zero_of_the_shifts": "The blank only adds HfO₂ to HfO₂, which should shift nothing, yet its vacuum step lies 0.26 ± 0.05 V from that of the stack with no layer, for an unknown cause. So the zero of these shifts is unsure by about that much, and those from the blank were mostly more negative than the measured ones.", "threshold_shift_of_all_cells_V": {"mean": -0.994, "standard_error": 0.088, "cells": 128, "mean_from_the_stack_with_no_layer": -0.729}, "r2SCAN": {"vacuum_step_hafnia_less_silica_eV": -1.398, "slab_gap_eV": 4.081, "highest_filled_state_shares": {"O": 0.96, "Si": 0.0, "Hf": 0.03, "Ca": 0.01, "Sr": 0.0}, "lowest_empty_state_shares": {"O": 0.4, "Si": 0.0, "Hf": 0.59, "Ca": 0.0, "Sr": 0.0}, "threshold_shift_V": -0.546, "largest_force_left_eV_per_angstrom": 0.065, "dopants": {"Ca": {"effective_coordination_number": 5.42, "oxygen_bond_angstrom": 2.391, "share_of_its_oxygens_on_Si": 0.58, "share_of_its_oxygens_on_Hf": 0.54}, "Sr": {"effective_coordination_number": 4.53, "oxygen_bond_angstrom": 2.502, "share_of_its_oxygens_on_Si": 0.56, "share_of_its_oxygens_on_Hf": 0.44}}, "Si_O_Si_bridges": 43, "oxygens_on_one_Si": 11, "O_O_bonds": 0}, "structure_from_the_learned_potentials": {"cell_angstrom": [10.5, 10.5, 29.0], "elements": "O O O O O Si Si O Si Si Si Si O O O O O O Si O O O Si O Si Si O Si Si O O O O O O Si O O O O Si O O O O Si Si Si O O O Si Si Si O O O O O O O Si O O O Si O O Si Si O O Hf Hf O Hf Hf O Hf O O O O O Hf O O O O Hf O O Hf Hf Hf Hf Hf O Hf O O Hf Hf O O O O O O O O Hf O O Hf O Hf O O O O O Hf O O Hf O O O O O Hf O O O O Hf O Hf O O O Hf O O Ca O O O O Ca Ca O Sr Ca Sr Ca Ca O O", "tags": "1110001010101101001111000100110001011100111010110101001111011100011100002121211222111211111221211111222121112222222222212111111221222111211212221111111111111111", "positions_angstrom": [[7.134, 0.665, 9.787], [1.151, 7.838, 9.807], [8.398, 7.833, 12.461], [3.056, 2.138, 5.426], [9.836, 2.84, 7.719], [6.588, 8.017, 8.675], [8.27, 7.91, 10.885], [6.633, 6.939, 7.471], [2.731, 8.309, 9.573], [5.746, 5.693, 6.983], [9.424, 3.17, 13.601], [9.728, 3.36, 6.164], [8.933, 9.484, 10.634], [3.678, 10.084, 13.014], [7.892, 8.933, 8.521], [2.268, 1.547, 11.886], [4.562, 0.267, 6.593], [6.863, 2.815, 7.659], [3.612, 7.151, 12.129], [3.193, 5.609, 11.81], [1.781, 4.272, 13.446], [6.754, 7.67, 10.283], [1.737, 2.535, 6.259], [1.404, 1.349, 7.336], [3.181, 6.99, 6.839], [0.272, 6.494, 9.957], [0.522, 5.616, 8.668], [4.098, 9.515, 7.46], [6.62, 1.859, 13.734], [4.489, 0.483, 10.624], [2.936, 9.624, 8.611], [5.341, 8.984, 8.349], [10.031, 4.957, 6.289], [5.347, 2.619, 14.451], [1.696, 6.51, 6.438], [0.974, 2.327, 11.203], [2.13, 9.701, 10.862], [9.562, 4.745, 13.787], [3.284, 7.019, 8.473], [5.412, 4.876, 8.345], [3.166, 0.199, 11.524], [0.455, 1.596, 9.869], [4.768, 7.111, 13.192], [1.871, 3.975, 7.028], [7.183, 0.55, 14.444], [6.883, 3.196, 6.064], [1.408, 7.539, 15.963], [1.75, 4.883, 11.976], [3.531, 8.483, 6.337], [10.289, 2.451, 12.315], [0.426, 2.668, 5.304], [2.443, 9.259, 13.791], [5.512, 3.273, 8.459], [0.095, 1.511, 8.291], [9.217, 6.897, 10.055], [10.106, 2.469, 14.917], [0.615, 5.96, 11.459], [0.066, 7.337, 15.153], [6.562, 4.777, 5.934], [6.213, 1.365, 12.203], [7.837, 2.9, 13.453], [8.382, 10.249, 9.261], [9.449, 0.382, 8.193], [4.343, 6.039, 6.259], [8.344, 2.953, 5.456], [5.894, 1.321, 10.642], [5.595, 2.771, 9.985], [2.285, 7.865, 12.897], [0.892, 5.282, 7.129], [4.426, 1.811, 6.217], [4.299, 2.592, 7.64], [5.72, 2.302, 5.369], [7.757, 1.748, 23.266], [0.671, 3.446, 19.522], [2.504, 0.604, 23.686], [7.863, 8.65, 19.451], [4.257, 1.755, 23.266], [5.927, 9.356, 20.077], [0.698, 0.271, 19.493], [2.501, 5.858, 23.694], [0.754, 3.008, 21.687], [9.504, 8.298, 23.635], [6.113, 6.894, 19.127], [7.613, 5.886, 17.006], [3.915, 2.485, 19.642], [6.009, 0.604, 23.689], [6.128, 1.344, 16.81], [2.933, 3.565, 15.8], [4.29, 3.5, 17.988], [7.706, 2.293, 19.679], [1.07, 4.418, 17.827], [0.752, 5.533, 21.879], [4.252, 7.008, 23.263], [2.668, 9.957, 17.156], [9.505, 9.666, 22.157], [4.365, 2.191, 16.266], [6.179, 7.189, 16.801], [7.073, 8.93, 17.608], [7.737, 5.276, 18.93], [8.029, 3.374, 18.11], [9.502, 5.856, 23.696], [0.754, 1.751, 23.267], [6.006, 9.669, 22.161], [5.743, 1.586, 19.749], [6.004, 5.86, 23.693], [9.685, 9.459, 20.026], [7.794, 0.422, 18.839], [8.902, 6.984, 19.219], [7.757, 0.283, 21.868], [6.004, 3.046, 23.641], [9.505, 3.043, 23.649], [2.504, 9.672, 22.157], [2.501, 8.299, 23.629], [0.753, 8.259, 21.676], [7.755, 7.005, 23.266], [0.753, 0.286, 21.871], [9.504, 4.415, 22.174], [7.764, 3.006, 21.687], [6.0, 8.3, 23.635], [2.329, 9.455, 19.897], [4.255, 8.26, 21.677], [6.377, 4.222, 20.056], [3.07, 5.094, 17.606], [4.65, 5.894, 16.565], [2.193, 6.127, 15.964], [5.817, 0.074, 18.278], [1.377, 8.222, 17.425], [7.759, 8.255, 21.679], [4.253, 5.532, 21.88], [3.851, 0.929, 18.078], [4.258, 0.286, 21.873], [6.004, 4.42, 22.171], [2.506, 3.045, 23.641], [2.573, 8.672, 15.327], [9.481, 4.464, 20.07], [4.416, 8.88, 17.814], [0.752, 7.007, 23.263], [3.16, 0.689, 15.617], [4.396, 7.853, 19.58], [9.503, 0.599, 23.687], [9.874, 1.833, 19.582], [7.756, 5.532, 21.88], [2.501, 4.418, 22.17], [4.256, 3.008, 21.684], [3.009, 6.584, 19.002], [0.714, 7.368, 19.513], [2.573, 4.182, 20.055], [1.118, 10.126, 13.655], [6.741, 7.711, 15.055], [1.588, 3.753, 10.811], [0.603, 4.594, 15.5], [0.294, 8.869, 11.99], [3.846, 7.92, 10.734], [6.231, 9.098, 13.301], [1.713, 1.857, 14.258], [8.548, 1.153, 16.455], [8.576, 6.625, 14.456], [3.926, 5.185, 14.45], [2.015, 1.784, 19.71], [0.909, 0.323, 17.548]]}, "structure_after_r2SCAN": {"cell_angstrom": [10.5, 10.5, 29.0], "elements": "O O O O O Si Si O Si Si Si Si O O O O O O Si O O O Si O Si Si O Si Si O O O O O O Si O O O O Si O O O O Si Si Si O O O Si Si Si O O O O O O O Si O O O Si O O Si Si O O Hf Hf O Hf Hf O Hf O O O O O Hf O O O O Hf O O Hf Hf Hf Hf Hf O Hf O O Hf Hf O O O O O O O O Hf O O Hf O Hf O O O O O Hf O O Hf O O O O O Hf O O O O Hf O Hf O O O Hf O O Ca O O O O Ca Ca O Sr Ca Sr Ca Ca O O", "tags": "1110001010101101001111000100110001011100111010110101001111011100011100002121211222111211111221211111222121112222222222212111111221222111211212221111111111111111", "positions_angstrom": [[7.224, 0.698, 9.755], [1.246, 7.775, 9.932], [8.565, 7.826, 12.465], [3.056, 2.138, 5.426], [9.836, 2.84, 7.719], [6.588, 8.017, 8.675], [8.368, 7.877, 10.888], [6.633, 6.939, 7.471], [2.795, 8.309, 9.601], [5.746, 5.693, 6.983], [9.834, 3.153, 13.603], [9.728, 3.36, 6.164], [9.003, 9.459, 10.608], [3.87, 10.003, 12.974], [7.892, 8.933, 8.521], [2.472, 1.474, 11.858], [4.562, 0.267, 6.593], [6.863, 2.815, 7.659], [3.783, 7.117, 12.056], [3.39, 5.614, 11.611], [2.191, 4.183, 13.372], [6.845, 7.641, 10.281], [1.737, 2.535, 6.259], [1.404, 1.349, 7.336], [3.181, 6.99, 6.839], [0.375, 6.416, 10.024], [0.522, 5.616, 8.668], [4.098, 9.515, 7.46], [7.045, 1.81, 13.661], [4.678, 0.427, 10.635], [2.936, 9.624, 8.611], [5.341, 8.984, 8.349], [10.031, 4.957, 6.289], [5.827, 2.569, 14.454], [1.696, 6.51, 6.438], [1.216, 2.286, 11.136], [2.264, 9.671, 10.86], [9.97, 4.715, 13.864], [3.284, 7.019, 8.473], [5.412, 4.876, 8.345], [3.352, 0.127, 11.505], [0.555, 1.572, 9.847], [4.937, 7.056, 13.128], [1.871, 3.975, 7.028], [7.631, 0.454, 14.258], [6.883, 3.196, 6.064], [1.94, 7.402, 16.006], [2.032, 4.786, 11.894], [3.531, 8.483, 6.337], [10.567, 2.495, 12.248], [0.426, 2.668, 5.304], [2.665, 9.149, 13.761], [5.512, 3.273, 8.459], [0.095, 1.511, 8.291], [9.324, 6.842, 10.117], [10.587, 2.408, 14.858], [0.76, 5.748, 11.451], [0.544, 7.167, 15.304], [6.562, 4.777, 5.934], [6.448, 1.455, 12.163], [8.253, 2.866, 13.446], [8.418, 10.229, 9.259], [9.449, 0.382, 8.193], [4.343, 6.039, 6.259], [8.344, 2.953, 5.456], [6.021, 1.346, 10.638], [5.624, 2.773, 9.983], [2.441, 7.798, 12.836], [0.892, 5.282, 7.129], [4.426, 1.811, 6.217], [4.299, 2.592, 7.64], [5.72, 2.302, 5.369], [8.497, 1.582, 23.22], [1.37, 3.274, 19.492], [3.244, 0.439, 23.639], [8.573, 8.523, 19.38], [4.996, 1.589, 23.219], [6.64, 9.214, 20.017], [1.421, 0.106, 19.471], [3.241, 5.692, 23.647], [1.493, 2.842, 21.641], [10.244, 8.132, 23.589], [6.746, 6.733, 19.081], [8.186, 5.768, 16.918], [4.628, 2.32, 19.599], [6.748, 0.438, 23.643], [6.731, 1.175, 16.704], [3.468, 3.419, 15.769], [4.93, 3.347, 17.934], [8.446, 2.157, 19.614], [1.686, 4.286, 17.808], [1.491, 5.368, 21.832], [4.992, 6.842, 23.217], [3.336, 9.8, 17.116], [10.244, 9.5, 22.11], [4.938, 2.061, 16.243], [6.703, 7.056, 16.803], [7.755, 8.77, 17.549], [8.412, 5.141, 18.83], [8.753, 3.231, 18.03], [10.242, 5.69, 23.65], [1.493, 1.585, 23.22], [6.745, 9.503, 22.114], [6.47, 1.453, 19.66], [6.744, 5.694, 23.646], [10.402, 9.295, 19.977], [8.505, 0.289, 18.726], [9.571, 6.834, 19.134], [8.496, 0.117, 21.822], [6.743, 2.881, 23.594], [10.245, 2.877, 23.602], [3.243, 9.506, 22.111], [3.24, 8.134, 23.583], [1.493, 8.094, 21.63], [8.494, 6.839, 23.219], [1.493, 0.12, 21.824], [10.243, 4.249, 22.128], [8.503, 2.84, 21.641], [6.74, 8.135, 23.589], [3.091, 9.293, 19.854], [4.994, 8.094, 21.631], [7.123, 4.063, 20.0], [3.68, 4.937, 17.597], [5.217, 5.726, 16.518], [2.754, 6.008, 15.963], [6.515, -0.071, 18.208], [2.014, 8.092, 17.46], [8.498, 8.089, 21.633], [4.993, 5.367, 21.834], [4.526, 0.75, 18.056], [4.997, 0.12, 21.827], [6.744, 4.255, 22.124], [3.246, 2.88, 23.594], [2.99, 8.565, 15.262], [10.194, 4.307, 20.024], [5.11, 8.696, 17.724], [1.492, 6.841, 23.216], [3.747, 0.561, 15.587], [5.047, 7.729, 19.546], [10.242, 0.434, 23.64], [10.587, 1.66, 19.577], [8.496, 5.366, 21.833], [3.241, 4.253, 22.123], [4.996, 2.842, 21.637], [3.68, 6.447, 18.978], [1.384, 7.172, 19.503], [3.29, 4.025, 19.988], [1.362, 10.057, 13.733], [7.105, 7.591, 15.022], [1.925, 3.657, 10.714], [1.074, 4.549, 15.508], [0.403, 8.982, 11.977], [4.0, 7.949, 10.689], [6.444, 9.009, 13.358], [2.228, 1.805, 14.279], [9.115, 0.991, 16.297], [9.02, 6.597, 14.495], [4.404, 5.083, 14.414], [2.732, 1.62, 19.692], [1.624, 0.203, 17.537]]}, "run_times": ["melt and quench of 2 cells with the learned potential PET-MAD, 64 runs (160 atoms): 1,913 to 5,039 s each on 4 vCPUs (AMD EPYC, Intel Xeon).", "r²SCAN relaxation, 128 runs (160 atoms): 140 to 830 s each on 16 vCPUs (AMD EPYC, Intel Xeon).", "HSE06 single point, 4 runs (160 atoms): 437 to 638 s each on 16 vCPUs (AMD EPYC)."]}